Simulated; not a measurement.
{"subject": "A step of wet etching: the Si–Si bond of Si(OH)₃–SiH₃, attacked in water by HO₂⁻, as an oxidant, with 1 further water molecule", "context": "The cluster is a free molecule that stands for one site of silicon, with no lattice to hold it. The etchant is met in the SC-1 clean. Clusters and etchants are crossed systematically, so this needn't be a workable etch, and one step's rate isn't a film's etch rate.", "cluster_smiles": "O[Si:1](O)(O)[SiH3:2]", "etchant_smiles": "[O-:3][OH:4]", "numbered_atoms": "1 is the centre, 2 leaves it, and 3 or an atom like it attacks, and parts from 4. Protons on N, O, S and halogens are free to move, so the names are of the starting forms.", "total_charge": -1, "method": {"search": "A learned potential (OrbMol-v2), with a correction for the solvent that we fitted to DFT, searched at random for the complexes, intermediates and saddles, with protons passing directly or by way of the other molecules. It kept only paths on which the named etchant breaks the named bond, though a water may bind the centre too, and which leave the cluster's other bonds whole. So an attack by another of the molecules, on another bond or on a capping group may be faster. Most of that search ran on a quicker network that we taught to copy the potential, which then refined the lowest. All structures are closed shells, so no path by way of radicals, or of the solid's own electrons and holes, was searched.", "structures_and_vibrations": "B3LYP-D4 in PySCF, in a C-PCM continuum of water with SMD's radii (but at least 2 Å for metals), then converged the lowest candidates, followed each saddle downhill to both its ends by relaxations in short steps, and gave the vibrations, by differences of its forces. Its basis is def2-SVP on H to F, and def2-TZVP on heavier atoms without the main groups' f functions, with diffuse functions on N, chalcogens and halogens. Every structure, vibration and energy here is from DFT or beyond. ", "energies": "Final energies are single points by PySCF, in the def2-TZVPD basis with density fitting, in SMD's continuum of water at 25 °C, with SMD18's radii for Br and I and at least 2 Å for each metal. Elements past Kr have def2's scalar-relativistic core potentials, and there is no other relativity, no spin–orbit coupling and no counterpoise correction. The second continuum is C-PCM, with 1.2 times the van der Waals radii (1.32 Å for H, and at least 2.4 Å for metals) and no surface tensions. The values in a vacuum are on the same structures. There most ions with two or more negative charges don't bind their last electrons, which only the basis holds in. CCSD(T) is a composite estimate of its basis limit in a vacuum, with ωB97M-V's solvation energy added: Hartree–Fock in quadruple zeta, MP2's correlation extrapolated from triple and quadruple zeta (both by PySCF), and Psi4's DLPNO-CCSD(T) less its local MP2 in triple zeta, with its normal cut-offs, but for a tight one on pairs and looser ones on triples. The bases are jun-cc-pV(n+d)Z for H, B to F and Al to Cl, cc-pwCVnZ for the d block, and aug-cc-pwCVnZ less its highest diffuse shell for the heavier p block, with core potentials from Cu on. The d block's outer cores and the heavier p block's d shells are correlated, and other cores are frozen. On 14 small reactions of ours, the local approximation was 0.014 eV (0.6% of their mean size) from canonical CCSD(T) on average, and at most 0.04 eV (3%), and bound every complex a little too weakly.", "charges_and_bond_orders": "Charges, Wiberg's bond orders (both in intrinsic atomic orbitals) and frontier levels are ωB97M-V's in SMD. Atoms are numbered by their lines in that point's own structure, and angles are in degrees.", "free_energies": "A free energy adds to each method's energy the zero-point and thermal terms of a rigid rotor and harmonic oscillator, with Grimme's free-rotor entropy for soft modes, at 1 mol/L. Each state is the lowest arrangement that was found for it, with no symmetry number or entropy of conformers, so values are for one bond. Changes of conformer and of hydrogen bonds, the moves of protons away from an intermediate's centre or within the reactants' and products' complexes, and a metal's uptake of water are all taken to be fast.", "barriers_and_rates": "The barrier is the largest rise in free energy along the path, from the separate reactants, their complex, or any intermediate that is reached before that rise's top. B3LYP-D4, with estimated thermal terms, judges which minima off the path are so reached. But where such a minimum seemed deep enough to raise the barrier, and its way in lay within about 30 kJ/mol of that top, ωB97M-V at 25 °C settles it for all methods. Every method's barrier is along the path that is lowest by ωB97M-V, which needn't be its own lowest. Rates are Eyring's, with no tunnelling or recrossing. The continuum is that of pure water at 25 °C at every temperature, which is a rough stand-in for a hot or concentrated bath, and its own entropy is counted in the energy. Bringing molecules together costs a gas's entropy here, so a barrier from the separate reactants probably grows too fast with temperature, by roughly 15 kJ/mol in 100 K, and these rates give no reliable activation energy."}, "known_errors": "These calculations missed their check against measurements, in every method. On 31 measured rates of molecules in water, ωB97M-V's barriers are 13 kJ/mol (17%) off on average, which is over a hundredfold in rate. It orders 49 of 53 clearly different pairs of molecules' rates rightly, but its differences are about as far off as the measured ones are large. Against 19 etch rates of Si, Ge and their compounds, each taken as one site's barrier, it's 27 kJ/mol (30%) off, and orders only 16 of 21 clear pairs rightly, so it doesn't predict selectivities. Its 22 activation energies are 30 kJ/mol (51%) too low on average. No molecule tested an oxidation, fluoride's attack on Si, or any bond of Si or Ge but Si–O, and nothing tested HfO₂, ZrO₂, a low-k film or any III–V compound but AlN. For Si–Si and Si–H bonds, ωB97M-V's barriers are 4 kJ/mol (5%) off on average against five etch rates of silicon, in baths with no oxidant. The continuum alone hydrates a small ion too weakly, so with few waters the separate reactants lie too high, by tens of kJ/mol where there are none, and the levels above them are too low. The barrier can still be much higher, with so little water to carry a proton or hydrate the group that leaves. In our oxidations by peroxides, ωB97M-V is on average 14 kJ/mol (about 12% of the barrier) above CCSD(T) at 100 highest saddles whose O–O is over 1.7 Å, by up to 49, but on average level with it at 292 shorter ones. So a barrier with a long O–O is probably too high, and its choice between two mechanisms with unlike O–O lengths is unreliable. The products' complex is the lowest oxidised form that was found, which may lie further steps beyond the last saddle. In our own tests, three new searches in place of the one, with an earlier and less thorough way of following them up, moved 102 barriers by 4 kJ/mol (6%) on average, 13 of them by over 10, and by at most 26. Converging and vibrating the structures again in a triple-zeta basis on every atom moved 21 smaller cases' barriers by 1.2 kJ/mol (1.4%) on average, and by at most 4. The forces leave out the grid's response. Adding it, on a finer grid, moved 34 structures' free energies by 0.3 kJ/mol on average (0.4% of a typical barrier), and by at most 3.", "separate_reactants": {"about": "The zero of every level is the cluster alone at 1 mol/L, and the etchant together with its waters at 1 mol/L, each in the continuum.", "cluster": {"centre": "Si2", "centre's_charge": 1.56, "centre's_neighbours": [{"atoms": "Si2–Si5", "group": "SiH₃, which leaves", "length_ang": 2.341, "bond_order": 0.9, "charge": 0.3}, {"atoms": "Si2–O1", "group": "OH", "length_ang": 1.649, "bond_order": 0.74, "charge": -0.91, "hydrogen_bonds_accepted": 0, "angle_from_the_leaving_atom": 114}, {"atoms": "Si2–O3", "group": "OH", "length_ang": 1.648, "bond_order": 0.76, "charge": -0.91, "hydrogen_bonds_accepted": 0, "angle_from_the_leaving_atom": 105}, {"atoms": "Si2–O4", "group": "OH", "length_ang": 1.649, "bond_order": 0.74, "charge": -0.91, "hydrogen_bonds_accepted": 0, "angle_from_the_leaving_atom": 114}], "highest_filled_eV": -10.131, "lowest_empty_eV": 0.69}, "etchant_with_its_waters": {"molecules": "HO₂⁻ + H₂O", "highest_filled_eV": -8.452}}, "mechanism": "oxidation in several steps", "lowest_path_found": [{"point": "the reactants' complex", "molecules": "Si₂H₅O₃⁻ + H₂O₂ + H₂O", "free_energy_at_25_C_kJ_per_mol": {"ωB97M-V": -13.6, "PBE0-D3(BJ)": -16.0, "r²SCAN-D4": -21.5, "LC-ωPBE-D3(BJ)": -9.1, "CCSD(T)": -14.3, "ωB97M-V in C-PCM": -27.6}, "energy_without_thermal_terms_by_ωB97M-V_kJ_per_mol": -77.8, "centre": "Si2", "centre's_charge": 1.52, "centre's_neighbours": [{"atoms": "Si2–Si5", "group": "SiH₃, which leaves", "length_ang": 2.349, "bond_order": 0.87, "charge": 0.25}, {"atoms": "Si2–O1", "group": "OH", "length_ang": 1.668, "bond_order": 0.71, "charge": -0.93, "hydrogen_bonds_accepted": 0, "angle_from_the_leaving_atom": 104}, {"atoms": "Si2–O3", "group": "OH", "length_ang": 1.675, "bond_order": 0.69, "charge": -0.95, "hydrogen_bonds_accepted": 0, "angle_from_the_leaving_atom": 109}, {"atoms": "Si2–O4", "group": "O", "length_ang": 1.597, "bond_order": 0.95, "charge": -1.1, "hydrogen_bonds_accepted": 2, "angle_from_the_leaving_atom": 112}]}, {"point": "saddle 1", "what": "Between the two ends of its descents, Si2–O6 forms.", "unstable_mode_per_cm": "72i", "that_mode_mostly_changes": ["Si2–O6"], "free_energy_at_25_C_kJ_per_mol": {"ωB97M-V": 5.3, "PBE0-D3(BJ)": 8.6, "r²SCAN-D4": 1.9, "LC-ωPBE-D3(BJ)": 11.9, "CCSD(T)": 8.2, "ωB97M-V in C-PCM": -8.6}, "energy_without_thermal_terms_by_ωB97M-V_kJ_per_mol": -54.5, "centre": "Si2", "centre's_charge": 1.54, "centre's_neighbours": [{"atoms": "Si2–Si5", "group": "SiH₃, which leaves", "length_ang": 2.33, "bond_order": 0.88, "charge": 0.27}, {"atoms": "Si2–O1", "group": "OH", "length_ang": 1.669, "bond_order": 0.71, "charge": -0.93, "hydrogen_bonds_accepted": 0, "angle_from_the_leaving_atom": 115}, {"atoms": "Si2–O3", "group": "OH", "length_ang": 1.685, "bond_order": 0.66, "charge": -0.94, "hydrogen_bonds_accepted": 0, "angle_from_the_leaving_atom": 108}, {"atoms": "Si2–O4", "group": "OH", "length_ang": 1.656, "bond_order": 0.74, "charge": -0.94, "hydrogen_bonds_accepted": 0, "angle_from_the_leaving_atom": 116}, {"atoms": "Si2–O6", "group": "O(O)", "length_ang": 2.39, "bond_order": 0.18, "charge": -0.59, "hydrogen_bonds_accepted": 1, "angle_from_the_leaving_atom": 73}]}, {"point": "intermediate 1", "what": "an adduct", "molecules": "Si₂H₇O₅⁻ + H₂O", "free_energy_at_25_C_kJ_per_mol": {"ωB97M-V": -9.9, "PBE0-D3(BJ)": -5.3, "r²SCAN-D4": -15.4, "LC-ωPBE-D3(BJ)": 1.2, "CCSD(T)": -10.1, "ωB97M-V in C-PCM": -26.0}, "energy_without_thermal_terms_by_ωB97M-V_kJ_per_mol": -77.5, "centre": "Si2", "centre's_charge": 1.54, "centre's_neighbours": [{"atoms": "Si2–Si5", "group": "SiH₃, which leaves", "length_ang": 2.38, "bond_order": 0.81, "charge": 0.25}, {"atoms": "Si2–O1", "group": "OH", "length_ang": 1.695, "bond_order": 0.69, "charge": -0.94, "hydrogen_bonds_accepted": 0, "angle_from_the_leaving_atom": 129}, {"atoms": "Si2–O3", "group": "OH", "length_ang": 1.749, "bond_order": 0.59, "charge": -0.96, "hydrogen_bonds_accepted": 0, "angle_from_the_leaving_atom": 88}, {"atoms": "Si2–O4", "group": "OH", "length_ang": 1.709, "bond_order": 0.63, "charge": -0.89, "hydrogen_bonds_accepted": 1, "angle_from_the_leaving_atom": 118}, {"atoms": "Si2–O6", "group": "O(O)", "length_ang": 1.82, "bond_order": 0.52, "charge": -0.59, "hydrogen_bonds_accepted": 0, "angle_from_the_leaving_atom": 81}]}, {"point": "saddle 2", "what": "Between the two ends of its descents, Si5–O6 forms, Si2–Si5 breaks, O6–O7 breaks and H11 moves from O4 to O7.", "unstable_mode_per_cm": "472i", "that_mode_mostly_changes": ["O6–O7", "Si5–O6"], "free_energy_at_25_C_kJ_per_mol": {"ωB97M-V": 15.1, "PBE0-D3(BJ)": 6.9, "r²SCAN-D4": -25.6, "LC-ωPBE-D3(BJ)": 42.0, "CCSD(T)": 2.8, "ωB97M-V in C-PCM": -1.7}, "energy_without_thermal_terms_by_ωB97M-V_kJ_per_mol": -47.1, "centre": "Si2", "centre's_charge": 1.64, "centre's_neighbours": [{"atoms": "Si2–Si5", "group": "SiH₃(O), which leaves", "length_ang": 2.481, "bond_order": 0.61, "charge": 0.27}, {"atoms": "Si2–O1", "group": "OH", "length_ang": 1.713, "bond_order": 0.63, "charge": -0.94, "hydrogen_bonds_accepted": 0, "angle_from_the_leaving_atom": 93}, {"atoms": "Si2–O3", "group": "OH", "length_ang": 1.695, "bond_order": 0.64, "charge": -0.9, "hydrogen_bonds_accepted": 1, "angle_from_the_leaving_atom": 110}, {"atoms": "Si2–O4", "group": "OH", "length_ang": 1.685, "bond_order": 0.69, "charge": -0.94, "hydrogen_bonds_accepted": 0, "angle_from_the_leaving_atom": 138}, {"atoms": "Si2–O6", "group": "O(O)(Si)", "length_ang": 1.731, "bond_order": 0.62, "charge": -0.61, "hydrogen_bonds_accepted": 0, "angle_from_the_leaving_atom": 66}], "other_changing_bonds": [{"atoms": "Si5–O6", "length_ang": 2.389, "bond_order": 0.21}, {"atoms": "O6–O7", "length_ang": 1.657, "bond_order": 0.76}]}, {"point": "the products' complex", "molecules": "Si₂H₅O₄⁻ + 2 H₂O", "free_energy_at_25_C_kJ_per_mol": {"ωB97M-V": -557.1, "PBE0-D3(BJ)": -535.1, "r²SCAN-D4": -551.7, "LC-ωPBE-D3(BJ)": -543.4, "CCSD(T)": -566.5, "ωB97M-V in C-PCM": -567.8}, "energy_without_thermal_terms_by_ωB97M-V_kJ_per_mol": -623.2, "centre": "Si2", "centre's_charge": 1.86, "centre's_neighbours": [{"atoms": "Si2–Si5", "group": "SiH₃(O), which leaves", "length_ang": 3.106, "bond_order": 0, "charge": 1.04}, {"atoms": "Si2–O1", "group": "OH", "length_ang": 1.661, "bond_order": 0.7, "charge": -0.93, "hydrogen_bonds_accepted": 0}, {"atoms": "Si2–O3", "group": "OH", "length_ang": 1.656, "bond_order": 0.71, "charge": -0.96, "hydrogen_bonds_accepted": 0}, {"atoms": "Si2–O4", "group": "O", "length_ang": 1.58, "bond_order": 1.01, "charge": -1.16, "hydrogen_bonds_accepted": 1}, {"atoms": "Si2–O6", "group": "O(Si)", "length_ang": 1.668, "bond_order": 0.64, "charge": -1.04, "hydrogen_bonds_accepted": 0}]}], "barrier": {"at_25_C_kJ_per_mol": {"ωB97M-V": 28.7, "PBE0-D3(BJ)": 24.6, "r²SCAN-D4": 23.4, "LC-ωPBE-D3(BJ)": 51.2, "CCSD(T)": 22.5, "ωB97M-V in C-PCM": 25.8}, "range_over_the_methods_kJ_per_mol": 28.7, "that_range_as_percent_of_ωB97M-V's_barrier": 100, "by_ωB97M-V_it_runs": "from the reactants' complex to saddle 2", "its_parts_by_ωB97M-V_kJ_per_mol": {"energy_in_a_vacuum": 38.1, "the_continuum": -7.4, "zero_point_energy": -4.7, "thermal_enthalpy": -1.1, "minus_T_times_entropy": 3.8}, "the_same_rise_by_the_structures'_B3LYP-D4_kJ_per_mol": 26.6}, "rates": [{"celsius": 25, "barrier_by_ωB97M-V_kJ_per_mol": 28.7, "log10_of_the_rate_per_second_with_1_mol_per_L_of_etchant": {"ωB97M-V": 7.8, "PBE0-D3(BJ)": 8.5, "r²SCAN-D4": 8.7, "LC-ωPBE-D3(BJ)": 3.8, "CCSD(T)": 8.9, "ωB97M-V in C-PCM": 8.3}, "log10_of_the_dilute_rate_constant_from_the_separate_reactants_by_ωB97M-V_L_per_mol_s": "so high that the reactants' meeting would limit it"}, {"celsius": 80, "barrier_by_ωB97M-V_kJ_per_mol": 29.3, "log10_of_the_rate_per_second_with_1_mol_per_L_of_etchant": {"ωB97M-V": 8.5, "PBE0-D3(BJ)": 9.2, "r²SCAN-D4": 9.4, "LC-ωPBE-D3(BJ)": 5.2, "CCSD(T)": 9.5, "ωB97M-V in C-PCM": 9.0}}], "net_reaction": {"about": "That bond's reaction with the neutral reagent, between separate molecules in the continuum with no explicit water, each at 1 mol/L but for water, which is pure. The path's own products may differ from these, as by taking up water. Against eight measured equilibria, ωB97M-V's net reactions are 28 kJ/mol (109%) too favourable for the four in which HF replaces a borate's OH, and 6 (47%) off on average for the rest.", "smiles": "OO + O[Si](O)(O)[SiH3] >> O + O[Si](O)(O)O[SiH3]", "free_energy_at_25_C_kJ_per_mol": {"ωB97M-V": -546.9, "PBE0-D3(BJ)": -521.1, "r²SCAN-D4": -536.5, "LC-ωPBE-D3(BJ)": -535.5, "CCSD(T)": -557.8, "ωB97M-V in C-PCM": -549.1}, "energy_without_thermal_terms_by_ωB97M-V_kJ_per_mol": -563.2}, "other_saddles_or_held_points": {"about": "These are the structures' own B3LYP-D4 energies, with no thermal terms, above the reactants' complex. None is on the paths above.", "list": [{"between": ["the reactants' complex", "an intermediate with the bond whole"], "is_a_saddle": true, "energy_kJ_per_mol": 31.4, "changing_bonds_ang": ["Si–O 2.37"]}, {"between": ["intermediate 1", "an intermediate with the bond whole"], "is_a_saddle": true, "energy_kJ_per_mol": 49.3, "changing_bonds_ang": ["Si–O 2.79", "Si–O 2.19"]}]}, "starts_in_the_search": 9521, "series": ["Si–SiH₃, with OH or SiH₃ on the centre, in which what changes is the number of SiH₃ groups on the centre", "Si–SiH₃, with H or OH on the centre, in which what changes is the number of OH groups on the centre", "Si–SiH₃, with OH or F on the centre, in which what changes is the number of F groups on the centre", "M(OH)₃–M′H₃, in which what changes is the elements M and M′", "Si(OH)₃ bound to a larger piece of Si or SiGe, in which what changes is the group that leaves", "Si(OH)₃ bound to a substituted Si, in which what changes is the group that leaves", "Si(OH)₃ bound to a dopant, in which what changes is the group that leaves", "Si(OH)₃–SiH₃ with each etchant"], "structures_ang": {"the separate cluster": ["O -1.732 -1.015 0.006", "Si -0.203 -0.495 -0.323", "O 0.936 -1.598 0.124", "O -0.298 -0.325 -1.960", "Si 0.374 1.481 0.791", "H -1.951 -1.254 0.920", "H 0.886 -2.505 -0.220", "H 0.492 -0.037 -2.441", "H 0.319 1.281 2.263", "H -0.574 2.564 0.421", "H 1.750 1.904 0.418"], "the reactants' complex": ["O 2.333 0.300 1.545", "Si 0.887 0.124 0.733", "O 0.161 1.633 0.776", "O 0.996 -0.389 -0.775", "Si -0.331 -1.351 2.097", "O 0.466 1.466 -2.500", "O -0.816 1.798 -1.914", "O -1.414 -0.891 -1.869", "H 2.976 0.928 1.179", "H -0.316 1.851 -0.052", "H 0.808 0.752 -1.850", "H 0.320 -2.689 2.196", "H -1.692 -1.571 1.529", "H -0.514 -0.848 3.488", "H -1.305 0.936 -1.979", "H -2.035 -1.187 -1.187", "H -0.523 -0.860 -1.417"], "saddle 1": ["O 0.045 -1.429 -1.799", "Si -0.457 0.120 -1.433", "O -1.611 0.354 -2.640", "O 0.553 1.355 -1.878", "Si -1.496 0.366 0.638", "O 1.226 -0.225 0.228", "O 2.066 0.965 0.317", "O 1.515 -1.427 2.552", "H 0.788 -1.695 -1.233", "H -2.359 -0.260 -2.638", "H 1.276 1.477 -1.224", "H -0.862 1.464 1.421", "H -2.951 0.709 0.555", "H -1.419 -0.883 1.444", "H 1.662 1.474 1.042", "H 0.648 -1.396 2.981", "H 1.378 -0.968 1.666"], "intermediate 1": ["O 1.483 -0.379 1.426", "Si 0.328 -0.640 0.213", "O 0.113 -2.308 0.691", "O -1.227 -0.109 0.685", "Si 0.641 -1.394 -2.022", "O 0.694 0.963 -0.566", "O 0.977 2.087 0.349", "O -1.671 2.519 0.973", "H 1.733 0.560 1.459", "H 0.220 -2.463 1.642", "H -1.739 -0.784 1.154", "H 0.376 -0.413 -3.114", "H 2.057 -1.837 -2.218", "H -0.195 -2.590 -2.345", "H -1.669 1.532 0.870", "H -2.189 2.852 0.226", "H 0.067 2.405 0.576"], "saddle 2": ["O 0.090 1.296 2.176", "Si -0.235 0.277 0.839", "O 1.259 -0.495 0.625", "O -1.251 -0.689 1.775", "Si -0.433 2.171 -0.751", "O -0.953 -0.159 -0.675", "O -1.480 -1.721 -0.839", "O 1.212 -2.607 -1.087", "H 0.638 2.067 1.973", "H 1.846 -0.476 1.395", "H -1.656 -1.364 1.202", "H 0.324 3.337 -0.177", "H 0.111 2.018 -2.130", "H -1.834 2.666 -0.893", "H -0.612 -2.141 -1.035", "H 1.362 -1.846 -0.472", "H 1.611 -2.332 -1.926"], "the products' complex": ["O -1.455 -1.357 -2.518", "Si -0.891 -0.686 -1.107", "O -0.790 -2.028 -0.142", "O -1.750 0.512 -0.537", "Si 1.780 0.888 -0.906", "O 0.680 -0.215 -1.414", "O 0.139 -1.164 2.320", "O -1.034 1.250 1.846", "H -1.775 -0.733 -3.185", "H -0.448 -1.835 0.763", "H -1.323 1.012 0.896", "H 2.921 0.876 -1.853", "H 1.197 2.253 -0.865", "H 2.278 0.548 0.452", "H 1.101 -1.063 2.269", "H -0.410 1.985 1.749", "H -0.219 -0.241 2.232"]}, "run_times": ["search by a learned potential (OrbMol-v2) plus a model of solvation, 3 runs (11 to 17 atoms): 36 to 1,026 s each on 16 vCPUs (AMD EPYC).", "convergence of saddles, with the descents to their ends, by B3LYP-D4 in C-PCM water, in PySCF, 4 runs (17 atoms): 224 to 553 s each on 8 vCPUs (AMD EPYC, Intel Xeon).", "relaxation of the lowest candidates by B3LYP-D4 in C-PCM water, in PySCF, 3 runs (17 atoms): 185 to 267 s each on 8 vCPUs (AMD EPYC, Intel Xeon).", "vibrations by B3LYP-D4 in C-PCM water, in PySCF, 5 runs (17 atoms): 159 to 287 s each on 16 vCPUs (AMD EPYC, Intel Xeon).", "def2-TZVPD single points in PySCF, in four functionals in SMD water, and in ωB97M-V also in C-PCM and a vacuum, 13 runs (3 to 17 atoms): 18 to 478 s each on 4 vCPUs (AMD EPYC, Intel Xeon).", "relaxation of the lowest candidates by B3LYP-D4 in C-PCM water, in PySCF, 5 runs (3 to 12 atoms): 17 to 195 s each on 4 vCPUs (AMD EPYC).", "vibrations by B3LYP-D4 in C-PCM water, in PySCF, 5 runs (3 to 12 atoms): 7 to 177 s each on 4 vCPUs (AMD EPYC).", "search by a learned potential (OrbMol-v2) plus a model of solvation, 3 runs (3 to 6 atoms): 10 to 418 s each on 4 vCPUs (AMD EPYC)."]}